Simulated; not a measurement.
{"formula": "YbCrSb3", "space_group": "Pbcm", "property": "altermagnetism and spin splitting", "method": {"name": "r²SCAN", "program": "dft", "known_error": "Its classing of a given order agreed with a second analysis for all 137 antiferromagnets in our tests, so it is as sure as the calculated order and structure."}, "notes": ["In the calculated order, spins are opposed in all of the Cr–Cr pairs at 3.05 Å and in none at 3.98 Å. The real crystal's pattern can be another.", "The values leave out spin–orbit coupling.", "The remaining notes are on the crystal's structure and ground state.", "r²SCAN binds trivalent Yb too weakly, by about 0.6 eV for each Yb atom beyond its usual error, and divalent YbCl₂ by 0.4, in our tests against measurement. r²SCAN puts the magnetic metals Cr, Fe and Co too low in energy beside many of their compounds, so one that has been made can seem unstable, most of all where that element is among its competing phases.", "r²SCAN can give a metal moments that are too large, or that the real one lacks, and can choose the wrong order."], "caution": "Some of these results are doubtful; see the notes after them.", "values": {"is_altermagnet": false, "largest_spin_moment_within_a_sphere_μB": 3.2, "best_other_order_less_best_altermagnet_meV_per_magnetic_atom": -0.5}, "structure": {"cell": {"a": 12.962, "b": 6.17, "c": 6.1}, "sites": [["Yb", "4d", 0.1863, 0.005, 0.25], ["Cr", "4c", 0.5971, 0.25, 0], ["Sb", "4c", 0.9967, 0.25, 0], ["Sb", "4d", 0.2739, 0.4883, 0.25], ["Sb", "4d", 0.4306, 0.1188, 0.25]], "relaxed_in": "r²SCAN", "starting_structure": "a measured one from the Crystallography Open Database"}, "ground_state": {"method": "r²SCAN", "program": "dft", "energy_above_hull_meV_per_atom": 22, "magnetic_order": "antiferromagnetic"}, "notes_on_the_results": {"notes": ["It isn't an altermagnet, since a translation takes one spin's atoms to the other's, which makes the two spins' bands the same at every k-point. Of the orders that were searched, the best altermagnet lies within 4 meV per Cr of it, which is too close to rank. That compares the best order of each sort on the structure and k-points of the search's rougher runs, and so leaves out what each gains by relaxing. The two oppose about the same shares of the near pairs of spins, so a list of orders by those shares may show them as one.", "The remaining notes are on the crystal's structure and ground state.", "r²SCAN puts ytterbium's filled 4f states too high, which often closes a gap. In that functional the crystal's electrons nearly fill whole bands, so the real one may well be a semiconductor.", "Spin–orbit coupling takes the ground state's density of states at the Fermi level from 0.44 to 0.96 per eV per atom. So large a change may come from a sharp peak, and is then unreliable."]}}